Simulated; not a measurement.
{"formula": "Rb5UO6", "space_group": "C2/m", "property": "orbital make-up of the electronic states", "method": {"name": "r²SCAN, with Löwdin's projections of the states", "program": "our DFT code", "known_error": "In our tests on 61 crystals, our DFT code and VASP agreed within 0.05 eV on a centre and 1 point on a share nine times in ten, but another choice of orbitals often changes a share by 10 to 60% of itself, and typically moves a centre by 0.1 eV, or by 0.3 for an early metal's d and 0.7 for a metal's p."}, "notes": ["Our DFT code projects the states on free atoms' orbitals, made orthogonal by Löwdin's method, and our own script averages over energy, so counts and shares are approximate.", "A shell's centre is the mean energy of the middle 80% of its filled states, over all its element's atoms, and its marks are the means around their 10% and 90% points. Its count includes its share of the bonds, so a formally empty shell has one too.", "What a shell has below the lowest energy that is counted, as in the 2s bands of N, O and F, is left out, so its count can be short.", "Energies are from the valence-band top, and states are counted down to −12 eV, or −17 for Rb 4p. A shell may have gaps between its marks, so its centre is a mean and needn't be a level. Weight in a distant band can pull a mark far out, and the centre too.", "In reality the 5f states of U are much changed by spin–orbit coupling and by correlation, which are left out, so their figures are only a rough guide.", "The shares of the highest filled and the lowest empty state are means over any states that are degenerate with them. Those within 0.3 eV can differ, since a flatter band nearby can outweigh that state.", "The rest of the states lies in shells that aren't named, such as most elements' outer s, or in no orbital, as between the atoms. Most metals' empty p shells aren't projected on, so their neighbours' counts and shares take in part of that weight.", "The d shell of U is wide enough to take in part of the neighbours' states, so its weight in the filled states can be too high.", "These states are calculated without spin–orbit coupling, which would split Rb 4p.", "The remaining notes are on the crystal's structure and ground state.", "The ground state's two gaps alone don't show whether spin–orbit coupling has inverted the bands.", "By the formula's charges, its anions' p bands have holes, which r²SCAN tends to spread too far. A real crystal would probably trap those, on single anions or between two, and so have a wider gap.", "r²SCAN can choose the wrong magnetic order, or give one to a crystal that really has none."], "values": {"filled_shells": {"Rb 4p": {"electrons_per_atom": 5.9, "centre_eV": -9.96, "lower_mark_eV": -10.5, "upper_mark_eV": -9.5}, "U 6d": {"electrons_per_atom": 1.8, "centre_eV": -2.49, "lower_mark_eV": -4.1, "upper_mark_eV": -2.2}, "U 5f": {"electrons_per_atom": 2.5, "centre_eV": -1.48, "lower_mark_eV": -1.9, "upper_mark_eV": -0.5}, "O 2p": {"electrons_per_atom": 4.8, "centre_eV": -1.41, "lower_mark_eV": -2.7, "upper_mark_eV": -0.3}}, "shares_within_0.3_eV_of_the_valence_band_top_percent": {"O 2p": 86, "U 5f": 5, "the rest": 9}, "shares_within_0.3_eV_of_the_conduction_band_bottom_percent": {"O 2p": 79, "U 5f": 8, "the rest": 13}, "shares_of_the_highest_filled_state_percent": {"O 2p": 84, "U 5f": 6, "the rest": 10}, "shares_of_the_lowest_empty_state_percent": {"O 2p": 78, "U 5f": 9, "the rest": 12}}, "structure": {"cell": {"a": 6.788, "b": 11.608, "c": 6.719, "beta": 109.93}, "sites": [["Rb", "2a", 0, 0, 0], ["Rb", "4g", 0, 0.3302, 0], ["Rb", "4h", 0, 0.1658, 0.5], ["U", "2d", 0, 0.5, 0.5], ["O", "4i", 0.3236, 0, 0.6968], ["O", "8j", 0.1886, 0.3764, 0.6974]], "relaxed_in": "r²SCAN", "starting_structure": "a calculated one from the Alexandria database"}, "ground_state": {"method": "r²SCAN", "program": "our DFT code", "energy_above_hull_meV_per_atom": 39, "magnetic_order": "antiferromagnetic", "kind_of_order_is_decided_in_this_method": false}, "notes_on_the_results": {"notes": ["The highest energy at which Rb 4p holds most of the states is −9.37 eV, and the next band begins 6.40 eV above that.", "The remaining notes are on the crystal's structure and ground state.", "The magnetic order is undecided, since the lowest states are too close to rank with confidence. Each spin is spread over several atoms or lies between them. The spin density's absolute value adds up to 1.21 μB per formula unit, and the moments within atomic spheres, without their signs, to 0.87. The state that counts as parallel spins has a net moment of 1.00 μB per formula unit."]}, "run_times": {"this_property": ["Our DFT code, r²SCAN single point with density of states (24 atoms, 80 k-points, 441-point k-mesh for the density of states, spin-polarised): 4.3 min on 16 vCPUs (Intel Xeon)."]}}